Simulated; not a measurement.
{"formula": "MnS", "space_group": "Fm-3m", "property": "relaxed structure and ground state", "method": {"name": "revPBE+D3", "program": "dft", "in_general": "The crystal is relaxed with density functional theory in a plane-wave PAW code, using revPBE+D3, with spin. That is revPBE, a GGA functional, with the D3(BJ) correction for dispersion forces. DFT starts from a learned potential's guess (PET-MAD or PET-OMat) where that lies near the starting structure, and from the starting structure too where the guess goes far. A few collinear magnetic orders are tried wherever a moment survives, and the relaxation keeps the starting symmetry unless such an order lowers it. All this is at 0 K, for perfectly ordered crystals, without zero-point energy, spin–orbit coupling or a Hubbard U."}, "caution": "Some of these results are doubtful; see the notes after them.", "structure": {"cell": {"a": 5.025}, "sites": [["Mn", "4a", 0, 0, 0], ["S", "4b", 0.5, 0.5, 0.5]], "relaxed_in": "revPBE+D3", "starting_structure": "a measured one from the Crystallography Open Database", "before_relaxation": {"space_group": "Fm-3m", "cell": {"a": 5.224}, "sites": [["Mn", "4a", 0, 0, 0], ["S", "4b", 0.5, 0.5, 0.5]]}}, "values": {"volume_Å3_per_atom": 15.86, "density_g_per_cm3": 4.55, "formation_energy_eV_per_atom": -0.915, "band_gap_eV": 0.54, "least_direct_gap_eV": 0.96, "magnetic_order": "antiferromagnetic", "net_spin_moment_μB_per_formula_unit": 0.0, "largest_atomic_spin_moment_μB": 4.0}, "measured": ["Measured at an unlisted temperature: a = 5.224 Å (Wyckoff, Crystal Structures, volume 1, 1963; COD 9008675). The relaxed volume is 11.0% smaller."], "notes_on_the_results": {"notes": ["Relaxed MnS: space group Fm-3m, 2 atoms in the primitive cell, 15.86 Å³ per atom, 4.55 g/cm³", "Neighbours: Mn has 6 S at 2.51 Å [MnS₆ octahedron]. S has 6 Mn at 2.51 Å. The shortest Mn–Mn distance is 3.55 Å.", "DFT ends in this structure both from the starting structure and from a learned potential's guess.", "Formation energy: −0.915 eV per atom, from antiferromagnetic γ-Mn (space group I4/mmm, not its usual form) and orthorhombic S₈ (space group Fddd).", "D3's coefficients for Mn aren't steady in this crystal. As its lengths go from 85% to 102%, their change moves D3's energy by 443 meV per atom, by the program s-dftd3. In our tests of HSE06+D3, crystals in which it moved by over 8 meV per atom typically came out 2% larger in volume than in r²SCAN+rVV10, and others 3% smaller. So this cell and its energy may be false.", "Magnetism: antiferromagnetic, with no net moment. Spins are opposed in half of the Mn–Mn pairs at 3.55 Å and in all at 5.03 Å. The spins form alternating (111) layers, 2.9 Å apart. The pairs that S bridges at over 140° are Mn–S–Mn at 5.03 Å (180°), all opposed. The moments within atomic spheres, whose radii are about 0.4 of each atom's shortest bond and so grow with it, are Mn ±4.00 μB.", "This is the lowest state found from five collinear starts. On the structure relaxed from parallel spins, rougher runs with fewer k-points give the states these energies in meV per Mn, by the share of Mn–Mn pairs that are opposed: this order (half at 3.55 Å and all at 5.02 Å), −118; 2/3 at 3.55 Å and 1/3 at 5.02 Å, −40; 1/3 at 3.55 Å and 1/3 at 5.02 Å, −36; 2/3 at 3.55 Å and none at 5.02 Å, −17.7; parallel, 0. With each relaxed and with the full k-points, this state lies 122 meV per Mn below parallel spins. In the list, the states at −40, −36, −17.7 and 0 are metals.", "This order strains the crystal by up to 0.8%, which is averaged out in the structure above.", "Band gap (revPBE+D3): 0.54 eV, indirect. The least direct gap is 0.96 eV. That is in the zone of the magnetic cell, which is twice as large as the crystal's primitive cell and folds its bands."], "on_the_method": {"caveats": ["D3's coefficients for Mn aren't steady in this crystal. As its lengths go from 85% to 102%, their change moves D3's energy by 443 meV per atom, by the program s-dftd3. In our tests of HSE06+D3, crystals in which it moved by over 8 meV per atom typically came out 2% larger in volume than in r²SCAN+rVV10, and others 3% smaller. So this cell and its energy may be false.", "D3's coefficients change steeply with this crystal's size, which may have given it a false cell, energy, modulus or magnetic order."]}}, "run_times": {"this_calculation": ["revPBE+D3 single point, 9 runs (spin-polarised): from 1 s (2 atoms, 6×6×6 k-mesh) to 11 s (8 atoms, 432 k-points, light settings) on 4 vCPUs, summing to 44 s.", "revPBE+D3 relaxation, 5 runs (spin-polarised): from 14 s (2 atoms, 19×19×19 k-mesh, 6 steps) to 3.2 min (8 atoms, 288 k-points, 24 steps) on 4 vCPUs, summing to 5.0 min.", "revPBE+D3 single point with band energies, 2 runs (4 atoms, 784 k-points, spin-polarised): 5 s (bands at 8 k-points) and 7 s (bands at 213 k-points) on 4 vCPUs (AMD EPYC).", "s-dftd3, D3 dispersion energies at several volumes (2 atoms): 1 s on 4 vCPUs (AMD EPYC).", "Together these used 24 vCPU-minutes."]}}